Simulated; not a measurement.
{"formula": "Zr3Pt2AuAl3", "space_group": "P-62m", "property": "Bader charges", "method": {"name": "r²SCAN, with Bader's analysis of the density", "program": "our DFT code", "known_error": "In our tests on over 100 crystals, our DFT code's and VASP's mean charges of an element differed by 0.01 e in the median, and by about 0.3 e at most, in perchlorates, where our DFT code's match a calculation with all the electrons."}, "notes": ["A Bader charge is not an oxidation state: in a salt it's usually smaller, and in an alloy it also counts how the atoms share the space.", "Our own script averages the atoms' charges, and gives any maximum of the density on a bond between two like atoms of a non-metal or metalloid to those atoms.", "Electrons between the atoms, as in an electride, count as an atom's unless the density has a maximum there.", "The values leave out spin–orbit coupling."], "values": {"mean_charges_e": {"Zr": 1.71, "Pt": -3.23, "Au": -3.34, "Al": 1.55}, "mean_basin_volumes_Å3": {"Zr": 14.1, "Pt": 30.9, "Au": 32.5, "Al": 8.6}}, "structure": {"cell": {"a": 6.841, "c": 4.006}, "sites": [["Zr", "3f", 0.4202, 0, 0], ["Pt", "2d", "1/3", "2/3", 0.5], ["Au", "1a", 0, 0, 0], ["Al", "3g", 0.7463, 0, 0.5]], "relaxed_in": "r²SCAN", "starting_structure": "a calculated one from the Open Quantum Materials Database"}, "ground_state": {"method": "r²SCAN", "program": "our DFT code", "energy_above_hull_meV_per_atom": 47, "magnetic_order": "none"}, "run_times": {"this_property": ["Our DFT code, r²SCAN single point with Bader charges (9 atoms, 768 k-points): 43 s on 4 vCPUs (AMD EPYC)."]}}